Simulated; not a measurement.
{"formula": "Y2Pd2Cu", "space_group": "C2/m", "property": "optical response and colour of a metal", "method": {"name": "r²SCAN", "program": "dft", "known_error": "In our tests on 21 metals, its reflectance near 633 nm missed the measured one by 4 percentage points in the median, but by 19 to 28 in copper, TiN and AuAl₂, and in an earlier test by 38 in VN."}, "notes": ["The spectrum is that of independent particles, without local fields or spin–orbit coupling. The free electrons' damping isn't calculated, but taken as 0.1 eV. The transitions between bands are smeared by 0.1 eV, and their lifetimes, which would smooth peaks and dips, are left out.", "A reflectance is a flat surface's at normal incidence, and the colour is that of its mirror reflection in daylight. They and ε are means over polarisations. The film is free-standing and has that mean ε, and the sunlight is AM1.5G. The sphere is far smaller than the wavelength, and a value for a range is a mean over photon energy.", "r²SCAN puts the filled d bands of Cu too high, so any transitions from them begin too low, in a true metal by some tenths of an eV.", "The lowest plasmon is taken as the first energy at which ε₁ rises through zero with an ε₂ under 2, or under 5 if that zero is sharp. The strongest peak of energy loss can lie far higher. Over 8 eV ε₁ often grazes zero, so the plasmon can be many eV wide, and another zero could have counted. Its energy hasn't been tested against measurement."], "values": {"unscreened_plasma_energy_of_free_electrons_eV": 3.61, "least_unscreened_plasma_energy_over_polarisations_eV": 3.21, "polarisation_of_plasmon_and_onset": "in the direction in which the crystal conducts best", "lowest_plasmon_eV": 10.86, "interband_onset_eV": null, "reflectance_percent": {"450 nm": 45, "550 nm": 50, "633 nm": 52, "650 nm": 53}, "permittivity_at_633_nm": {"ε1": -2.5, "ε2": 14}, "interband_ε2": {"0.5 eV": 62, "0.75 eV": 45, "1 eV": 35, "1.25 eV": 25, "1.5 eV": 19, "2 eV": 14, "3 eV": 11, "5 eV": 6.6}, "plasmonic_quality_−ε1/ε2_at_633_nm": 0.17, "colour_CIELAB": {"L*": 76, "a*": 1, "b*": 5, "C*": 5}, "sunlight_absorbed_by_an_opaque_piece_percent": 42, "daylight_through_a_10_nm_film_percent": 32, "width_of_hyperbolic_range_eV": 0.0, "absorption_of_a_small_sphere_in_water_um2_per_um3": {"400 to 700 nm": 20, "700 to 1350 nm": 6.3}, "mean_interband_ε2_from_800_to_2500_nm": 35}, "structure": {"cell": {"a": 10.187, "b": 3.885, "c": 11.01, "beta": 112.4}, "sites": [["Y", "4i", 0.0004, 0, 0.1604], ["Y", "4i", 0.1826, 0, 0.6101], ["Pd", "4i", 0.3442, 0, 0.9528], ["Pd", "4i", 0.4644, 0, 0.6138], ["Cu", "4i", 0.2973, 0, 0.1784]], "relaxed_in": "r²SCAN", "starting_structure": "a calculated one from the Alexandria database"}, "ground_state": {"method": "r²SCAN", "program": "dft", "energy_above_hull_meV_per_atom": 44, "magnetic_order": "none"}, "notes_on_the_results": {"notes": ["The free electrons' plasma energy is 3.61 eV (3.9 nearly perpendicular to the ab plane, 3.7 along b and 3.2 at 6° from a). The plasmon is given for light polarised in the direction in which the crystal conducts best. That polarisation's ε₁ first rises through zero at 2.40 eV, but with an ε₂ of 9.9 that is too damped to count as a plasmon. The lowest zero that is sharp, or has little loss, is the plasmon at 10.86 eV.", "For light polarised in the direction in which the crystal conducts best, the ε₂ of the transitions between bands is already over 1 at 0.3 eV, the lowest energy that is looked at, so no onset is given. A clear window, in which it stays under 1 just above the plasmon, is looked for only where the plasmon lies under 5 eV.", "At 633 nm, depending on the polarisation, the reflectance runs from 50 to 56%, a contrast of 6 points.", "The absorption of a small sphere of it in water has no strong, clear peak between 0.5 and 5 eV, but rises to 77 μm² per μm³ by 5 eV. The sphere's plasmon needs ε₁ near −3.5 and a small ε₂.", "From 2.37 eV to 3.27 eV, ε₁ is negative for one polarisation and positive for another, and that is the widest of several such stretches. But to count as hyperbolic it has to be larger in size than ε₂ in both, and no such range is 0.05 eV wide. Within that stretch it comes nearest at 2.55 eV, where ε is −1.7 + 12i along b and 1.6 + 11i along c."]}, "run_times": {"this_property": ["r²SCAN single point with independent-particle optics (10 atoms, 288 k-points, 144-point k-mesh for the optics, 177 bands, k·p interpolation between the k-points): 4.7 min on 4 vCPUs (Intel Xeon)."]}}